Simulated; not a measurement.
{"formula": "Fe8Co2Si", "space_group": "C2/m", "property": "orbital make-up of the electronic states", "method": {"name": "r²SCAN, with Löwdin's projections of the states", "program": "our DFT code", "known_error": "In our tests on 61 crystals, our DFT code and VASP agreed within 0.05 eV on a centre and 1 point on a share nine times in ten, but another choice of orbitals often changes a share by 10 to 60% of itself, and typically moves a centre by 0.1 eV, or by 0.3 for an early metal's d and 0.7 for a metal's p."}, "notes": ["Our DFT code projects the states on free atoms' orbitals, made orthogonal by Löwdin's method, and our own script averages over energy, so counts and shares are approximate.", "A shell's centre is the mean energy of the middle 80% of its filled states, over all its element's atoms, and its marks are the means around their 10% and 90% points. Its count includes its share of the bonds, so a formally empty shell has one too.", "Energies are from the Fermi level, and states are counted down to −12 eV, or −17 for Si 3p. A shell may have gaps between its marks, so its centre is a mean and needn't be a level. Weight in a distant band can pull a mark far out, and the centre too.", "Densities of states are of both spins, and are converged to about 5%, except beside narrow peaks and in dips. Those at the Fermi level are averaged over about 0.1 eV, so beside a steep edge they take in its tail.", "The rest of the states lies in shells that aren't named, such as most elements' outer s, or in no orbital, as between the atoms. Most metals' empty p shells aren't projected on, so their neighbours' counts and shares take in part of that weight.", "The remaining notes are on the crystal's structure and ground state.", "r²SCAN puts the magnetic metals Cr, Fe and Co too low in energy beside many of their compounds, so one that has been made can seem unstable, most of all where that element is among its competing phases.", "r²SCAN can give a metal moments that are too large, or that the real one lacks, and can choose the wrong order."], "values": {"filled_shells": {"Fe 3d": {"electrons_per_atom": 6.8, "centre_eV": -2.64, "lower_mark_eV": -4.8, "upper_mark_eV": -0.9}, "Co 3d": {"electrons_per_atom": 7.7, "centre_eV": -2.91, "lower_mark_eV": -4.9, "upper_mark_eV": -1.3}, "Si 3p": {"electrons_per_atom": 3.2, "centre_eV": -4.71, "lower_mark_eV": -7.7, "upper_mark_eV": -1.4}}, "states_at_the_fermi_level_per_eV_per_atom": 0.46, "mean_states_per_eV_per_atom_in_ranges_from_the_fermi_level": {"−1.5 to 0 eV": 0.94, "−0.3 to 0 eV": 0.49, "0 to 0.3 eV": 0.53, "0 to 1.5 eV": 0.66}, "shares_at_the_fermi_level_percent": {"Fe 3d": 66, "Co 3d": 12, "Si 3p": 4, "the rest": 17}, "states_at_the_fermi_level_per_eV_per_atom_of_its_element": {"Fe 3d": 0.42, "Co 3d": 0.3, "Si 3p": 0.23}}, "structure": {"cell": {"a": 14.345, "b": 2.881, "c": 6.323, "beta": 105.11}, "sites": [["Fe", "4i", 0.0914, 0, 0.4516], ["Fe", "4i", 0.1797, 0, 0.9053], ["Fe", "4i", 0.361, 0, 0.8167], ["Fe", "4i", 0.456, 0, 0.2734], ["Co", "4i", 0.2726, 0, 0.3642], ["Si", "2a", 0, 0, 0]], "relaxed_in": "r²SCAN", "starting_structure": "a calculated one from the Alexandria database"}, "ground_state": {"method": "r²SCAN", "program": "our DFT code", "energy_above_hull_meV_per_atom": 53, "magnetic_order": "ferromagnetic"}, "notes_on_the_results": {"notes": ["Within 1.5 eV of the Fermi level the density of states, per eV and atom and averaged over about 0.1 eV, is highest (1.65) at the lower end of that range. Within 1.5 eV of the Fermi level it is lowest (0.43) at +0.50 eV."]}, "run_times": {"this_property": ["Our DFT code, r²SCAN single point with density of states (11 atoms, 1,014 k-points, 5,819-point k-mesh for the density of states, spin-polarised): 4.5 min on 16 vCPUs (AMD EPYC)."]}}